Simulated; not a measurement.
{"formula": "Tl2GeBr4", "space_group": "C2/m", "property": "band gap", "method": {"name": "HSE06, without phonons or spin–orbit coupling, but for the values that name the coupling", "program": "dft", "known_error": "In our tests on 150 semiconductors to which it gave 1 to 4 eV, HSE06 missed the measured gap by 0.3 eV on average, and was up to about 1 eV too narrow in ionic ones."}, "notes": ["The change that spin–orbit coupling makes to the gap is from HSE06 made self-consistent with it.", "If this is a halide perovskite, its gap with the coupling is far too narrow: in our tests by 0.5 eV with germanium, and in static cubic cells by 1.1 to 2.1 with tin and 1.5 with lead.", "Coordinates of k are in the reciprocal axes of the conventional cell."], "values": {"band_gap_eV": 2.19, "gap_type": "direct", "valence_top_at": "zone-boundary point k = (1, 0, −0.5)", "conduction_bottom_at": "zone-boundary point k = (1, 0, −0.5)", "least_direct_gap_eV": 2.19, "band_gap_with_spin_orbit_eV": 2.09, "least_direct_gap_with_spin_orbit_eV": 2.09}, "structure": {"cell": {"a": 12.936, "b": 4.197, "c": 8.931, "beta": 116.94}, "sites": [["Tl", "4i", 0.3485, 0, 0.331], ["Ge", "2a", 0, 0, 0], ["Br", "4i", 0.0657, 0, 0.3431], ["Br", "4i", 0.3419, 0, 0.9441]], "relaxed_in": "r²SCAN+rVV10", "starting_structure": "a calculated one from the Alexandria database"}, "ground_state": {"method": "r²SCAN+rVV10", "program": "dft", "energy_above_hull_meV_per_atom": 27, "band_gap_eV": 1.81, "band_gap_with_spin_orbit_eV": 1.71, "magnetic_order": "none"}, "run_times": {"this_property": ["HSE06 single point with band energies, 2 runs (7 atoms): 9 s (24 k-points, bands at 1 k-point) and 17 s (54 k-points, bands at 4 k-points) on 16 vCPUs (Intel Xeon).", "HSE06+SOC single point with band energies (7 atoms, 24 k-points, bands at 1 k-point): 35 s on 16 vCPUs (Intel Xeon).", "Together these used 16 vCPU-minutes."]}}